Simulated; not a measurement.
{"material": "amorphous SiO₂/largely crystalline HfO₂ with an oxide layer of 75% Be and 25% Sr", "family": "dipole layers between amorphous silica and largely crystalline hafnia", "design": {"dopant": "Be", "codopant": "Sr", "share": 25}, "added_cations_1e14_per_cm2": {"Be": 5.44, "Sr": 1.81}, "method": "Learned potentials made this structure. NEP89 quenched the two films, and PET-MAD relaxed them, and then, with every mass set to 25 u, melted the middle of the stack at 5000 K, held it at 3200 K for 4.5 ps, cooled it to 1400 K in 9 ps and then to 100 K, and relaxed it. r²SCAN at 500 eV (PAW, Γ point, dipole correction) then relaxed it for up to 12 steps, towards 0.12 eV/Å. Atoms tagged 0 stayed where the potentials put them, and those tagged 2 moved as one body. The undoped stacks' and crystalline oxides' values were calculated beforehand in the DFT code, with the same PAW files. A threshold shift is the vacuum step of a blank, which is the same stack with a layer of HfO₂, less this stack's.", "check_against_measurements": "This method missed its check: for six elements, differences between mean shifts were 0.32 V off, where 0.25 was allowed and predicting no change gives 0.44. That supports a large change's direction, and not its size. The other quantities are unchecked. No measured shift was compared for Be. Measured with Sr alone, in other stacks: the most negative of five caps of unknown dose (Kirsch et al., Applied Physics Letters, 2008), whose shifts were 0.25 to 0.6 V in size (Sivasubramani et al., VLSI Symposium 2007).", "limits": "There is no silicon channel, gate metal or fixed charge, and the layer was put at the interface by hand. The potentials have no explicit long-range electrostatics. PET-MAD's energies favour large dipoles more than r²SCAN's do, so it probably exaggerates differences between layers. The slab's free faces can set its gap. The melt's height is fixed by an assumed volume for each oxide, which the added thickness mostly repeats.", "note": "This is one small glass. Its step scatters from glass to glass by 0.6 to 1.2 V, depending on the layer, so only the mean of many is a prediction. A state's shares are as the DFT code divides it among the atoms, and another division would give other shares.", "zero_of_the_shifts": "The blank only adds HfO₂ to HfO₂, which should shift nothing, yet its vacuum step lies 0.26 ± 0.05 V from that of the stack with no layer, for an unknown cause. So the zero of these shifts is unsure by about that much, and those from the blank were mostly more negative than the measured ones.", "threshold_shift_of_all_cells_V": {"mean": -0.321, "standard_error": 0.072, "cells": 128, "mean_from_the_stack_with_no_layer": -0.056}, "r2SCAN": {"vacuum_step_hafnia_less_silica_eV": -0.511, "slab_gap_eV": 4.508, "highest_filled_state_shares": {"Si": 0.0, "O": 0.95, "Hf": 0.05, "Be": 0.0, "Sr": 0.0}, "lowest_empty_state_shares": {"Si": 0.0, "O": 0.39, "Hf": 0.6, "Be": 0.01, "Sr": 0.0}, "threshold_shift_V": -0.881, "largest_force_left_eV_per_angstrom": 0.078, "dopants": {"Be": {"effective_coordination_number": 3.06, "oxygen_bond_angstrom": 1.57, "share_of_its_oxygens_on_Si": 0.35, "share_of_its_oxygens_on_Hf": 0.71}, "Sr": {"effective_coordination_number": 5.55, "oxygen_bond_angstrom": 2.61, "share_of_its_oxygens_on_Si": 0.36, "share_of_its_oxygens_on_Hf": 0.73}}, "Si_O_Si_bridges": 43, "oxygens_on_one_Si": 10, "O_O_bonds": 0}, "structure_from_the_learned_potentials": {"cell_angstrom": [10.5, 10.5, 28.0], "elements": "Si O O O O O O O O O Si Si O Si O O O O O Si O O Si Si Si O O Si O O O O O Si Si Si Si O O O Si O Si O O Si O Si O O O O O O O Si Si O O Si O Si Si O O Si O O O O O Si Hf Hf O Hf Hf O O O Hf O Hf O O O O O O O O O O O Hf Hf O O O O O O O O O O O Hf O O O Hf O Hf Hf O Hf O O Hf O Hf Hf O O Hf O O Hf O O Hf Hf O Hf O O O Hf O Hf O O Hf O O Be O Sr Be Be Sr O O O Be O Be Be O", "tags": "0100100000001111101000011001101000111101010101101010101100100110000111101112121222122222222111221122211212211212121112121222111221112121111212211111111111111111", "positions_angstrom": [[1.001, 0.464, 6.287], [0.917, 9.127, 10.082], [0.733, 9.462, 5.661], [10.414, 1.648, 5.946], [1.592, 4.348, 16.676], [9.079, 9.995, 8.625], [3.467, 5.588, 7.5], [7.79, 6.24, 5.299], [2.524, 7.428, 5.674], [0.857, 7.606, 7.612], [3.625, 1.691, 6.751], [9.263, 5.832, 5.882], [9.033, 1.587, 12.614], [3.05, 8.312, 14.036], [10.026, 3.51, 14.309], [7.332, 3.505, 12.263], [6.543, 5.924, 11.789], [1.061, 4.887, 7.849], [0.657, 10.166, 12.427], [0.24, 6.236, 8.242], [2.949, 3.075, 7.238], [9.174, 3.035, 7.979], [0.988, 7.881, 6.01], [7.694, 4.905, 11.46], [2.831, 4.759, 11.176], [4.939, 6.402, 5.351], [7.831, 2.153, 5.921], [0.99, 1.095, 11.607], [10.484, 6.312, 9.825], [4.55, 7.909, 7.431], [4.804, 1.851, 10.245], [6.599, 3.22, 7.979], [0.977, 0.293, 7.893], [2.572, 4.368, 8.112], [7.735, 1.945, 11.745], [0.121, 10.317, 9.192], [0.038, 6.091, 11.425], [7.335, 9.075, 10.472], [10.41, 6.859, 5.29], [5.471, 8.689, 12.318], [3.802, 6.824, 6.466], [7.912, 2.22, 10.137], [9.294, 2.764, 6.355], [7.882, 4.738, 9.837], [5.089, 1.95, 6.083], [5.757, 8.758, 10.779], [2.71, 4.127, 9.678], [7.906, 3.385, 8.956], [3.563, 9.85, 14.421], [3.947, 0.714, 7.984], [2.525, 1.052, 11.074], [9.305, 6.053, 7.506], [0.066, 1.04, 10.26], [6.349, 5.993, 7.461], [1.362, 5.217, 11.742], [3.793, 1.95, 11.541], [7.565, 9.588, 8.955], [6.233, 4.165, 5.524], [2.545, 8.378, 12.431], [6.339, 5.727, 5.854], [6.504, 0.295, 8.729], [4.975, 0.58, 9.226], [1.154, 8.785, 11.688], [2.498, 0.951, 5.839], [7.126, 8.416, 7.936], [6.422, 2.822, 6.392], [9.533, 4.225, 5.63], [9.186, 5.374, 12.031], [5.601, 7.319, 9.826], [3.47, 3.502, 11.996], [4.669, 9.714, 10.052], [5.906, 7.376, 8.166], [8.745, 8.624, 18.352], [5.574, 10.395, 13.526], [10.237, 8.629, 16.571], [8.781, 7.124, 22.282], [5.282, 8.482, 18.537], [1.778, 8.378, 20.697], [6.998, 9.498, 19.127], [1.781, 0.403, 20.892], [3.53, 9.79, 21.181], [5.28, 8.378, 20.699], [6.713, 0.175, 16.668], [0.034, 5.974, 22.705], [3.53, 3.167, 22.652], [8.781, 5.651, 20.896], [0.03, 8.414, 22.654], [5.279, 3.128, 20.696], [7.026, 3.166, 22.652], [7.03, 8.416, 22.657], [3.532, 0.727, 22.706], [1.797, 7.818, 14.93], [3.503, 1.857, 18.394], [6.692, 9.108, 14.808], [3.531, 4.539, 21.181], [0.03, 9.789, 21.184], [4.897, 10.009, 17.294], [3.577, 4.588, 18.973], [0.031, 3.166, 22.65], [7.03, 0.727, 22.71], [1.781, 3.129, 20.696], [3.381, 9.384, 19.075], [0.699, 2.04, 17.559], [3.531, 5.976, 22.708], [6.169, 1.173, 15.02], [8.78, 8.378, 20.699], [5.282, 0.403, 20.892], [1.898, 3.402, 18.487], [6.496, 1.742, 17.805], [5.279, 5.653, 20.893], [6.849, 5.729, 14.901], [7.03, 9.789, 21.186], [3.841, 5.963, 11.218], [1.782, 7.123, 22.279], [5.266, 3.021, 18.516], [2.328, 10.398, 16.816], [5.923, 7.317, 15.558], [8.78, 0.402, 20.897], [1.809, 7.342, 18.071], [5.281, 1.874, 22.28], [6.91, 4.433, 19.07], [8.78, 1.874, 22.281], [5.28, 7.124, 22.282], [7.029, 5.977, 22.706], [4.915, 4.174, 16.915], [0.827, 6.99, 16.44], [2.718, 1.954, 15.182], [0.031, 0.726, 22.706], [1.782, 1.876, 22.279], [0.148, 4.345, 19.094], [10.465, 9.643, 19.02], [0.342, 0.051, 17.186], [7.029, 4.54, 21.181], [8.741, 4.092, 16.667], [0.032, 4.54, 21.18], [4.39, 1.42, 12.916], [8.65, 10.385, 17.093], [6.93, 8.159, 17.173], [8.789, 4.784, 18.476], [1.783, 5.654, 20.889], [8.691, 4.918, 14.921], [3.526, 8.417, 22.651], [8.78, 3.128, 20.697], [0.942, 2.68, 15.588], [9.18, 6.668, 18.114], [4.77, 6.833, 17.414], [10.062, 2.558, 13.119], [0.931, 2.351, 12.564], [9.355, 9.572, 14.246], [2.846, 0.406, 15.412], [2.125, 8.336, 19.134], [4.771, 3.236, 14.642], [9.847, 6.368, 15.135], [0.106, 0.827, 15.318], [0.091, 7.592, 12.076], [5.279, 6.231, 11.046], [4.285, 7.336, 14.422], [4.314, 5.357, 17.705], [3.471, 0.195, 17.912], [6.754, 0.729, 12.122]]}, "structure_after_r2SCAN": {"cell_angstrom": [10.5, 10.5, 28.0], "elements": "Si O O O O O O O O O Si Si O Si O O O O O Si O O Si Si Si O O Si O O O O O Si Si Si Si O O O Si O Si O O Si O Si O O O O O O O Si Si O O Si O Si Si O O Si O O O O O Si Hf Hf O Hf Hf O O O Hf O Hf O O O O O O O O O O O Hf Hf O O O O O O O O O O O Hf O O O Hf O Hf Hf O Hf O O Hf O Hf Hf O O Hf O O Hf O O Hf Hf O Hf O O O Hf O Hf O O Hf O O Be O Sr Be Be Sr O O O Be O Be Be O", "tags": "0100100000001111101000011001101000111101010101101010101100100110000111101112121222122222222111221122211212211212121112121222111221112121111212211111111111111111", "positions_angstrom": [[1.001, 0.464, 6.287], [0.899, 9.156, 10.034], [0.733, 9.462, 5.661], [10.414, 1.648, 5.946], [1.519, 4.689, 16.383], [9.079, 9.995, 8.625], [3.467, 5.588, 7.5], [7.79, 6.24, 5.299], [2.524, 7.428, 5.674], [0.857, 7.606, 7.612], [3.625, 1.691, 6.751], [9.263, 5.832, 5.882], [8.943, 1.504, 12.628], [2.99, 8.455, 13.944], [9.927, 3.676, 14.116], [7.345, 3.506, 12.232], [6.373, 5.818, 11.712], [1.061, 4.887, 7.849], [0.662, 10.232, 12.36], [0.24, 6.236, 8.242], [2.949, 3.075, 7.238], [9.174, 3.035, 7.979], [0.988, 7.881, 6.01], [7.618, 4.913, 11.41], [2.736, 4.829, 11.151], [4.939, 6.402, 5.351], [7.831, 2.153, 5.921], [0.968, 1.163, 11.552], [10.454, 6.329, 9.814], [4.55, 7.909, 7.431], [4.785, 1.944, 10.161], [6.599, 3.22, 7.979], [0.977, 0.293, 7.893], [2.572, 4.368, 8.112], [7.7, 1.936, 11.712], [0.105, 10.34, 9.178], [-0.03, 6.154, 11.419], [7.337, 9.055, 10.459], [10.41, 6.859, 5.29], [5.475, 8.699, 12.302], [3.802, 6.824, 6.466], [7.928, 2.226, 10.118], [9.294, 2.764, 6.355], [7.881, 4.753, 9.806], [5.089, 1.95, 6.083], [5.749, 8.791, 10.769], [2.66, 4.133, 9.678], [7.906, 3.385, 8.956], [3.497, 10.017, 14.246], [3.947, 0.714, 7.984], [2.49, 1.186, 10.988], [9.305, 6.053, 7.506], [0.03, 1.08, 10.218], [6.349, 5.993, 7.461], [1.265, 5.237, 11.75], [3.769, 2.063, 11.453], [7.565, 9.588, 8.955], [6.233, 4.165, 5.524], [2.539, 8.449, 12.325], [6.339, 5.727, 5.854], [6.504, 0.295, 8.729], [4.98, 0.616, 9.223], [1.132, 8.839, 11.637], [2.498, 0.951, 5.839], [7.126, 8.416, 7.936], [6.422, 2.822, 6.392], [9.533, 4.225, 5.63], [9.057, 5.518, 12.014], [5.57, 7.352, 9.814], [3.441, 3.604, 11.96], [4.663, 9.773, 10.076], [5.906, 7.376, 8.166], [8.692, 8.935, 18.067], [5.519, 10.483, 13.44], [10.167, 8.931, 16.338], [8.685, 7.549, 21.968], [5.217, 8.838, 18.269], [1.681, 8.804, 20.384], [6.92, 9.962, 18.77], [1.684, 0.829, 20.578], [3.434, 10.216, 20.867], [5.183, 8.804, 20.386], [6.676, 0.602, 16.531], [-0.063, 6.4, 22.391], [3.433, 3.593, 22.339], [8.684, 6.077, 20.582], [-0.066, 8.839, 22.34], [5.182, 3.553, 20.382], [6.93, 3.592, 22.338], [6.933, 8.842, 22.343], [3.435, 1.153, 22.392], [1.718, 8.009, 14.812], [3.46, 2.217, 18.102], [6.633, 9.276, 14.736], [3.434, 4.964, 20.867], [-0.066, 10.214, 20.87], [4.859, 10.356, 17.009], [3.466, 4.967, 18.674], [-0.066, 3.591, 22.336], [6.933, 1.152, 22.397], [1.684, 3.554, 20.382], [3.302, 9.78, 18.781], [0.676, 2.359, 17.257], [3.434, 6.402, 22.394], [6.194, 1.393, 14.776], [8.683, 8.804, 20.386], [5.186, 0.828, 20.578], [1.8, 3.746, 18.207], [6.472, 2.239, 17.511], [5.183, 6.078, 20.579], [6.797, 5.918, 14.666], [6.933, 10.215, 20.872], [3.697, 6.073, 11.122], [1.685, 7.549, 21.966], [5.164, 3.455, 18.224], [2.272, 10.708, 16.559], [5.893, 7.474, 15.423], [8.683, 0.828, 20.583], [1.741, 7.671, 17.858], [5.184, 2.3, 21.966], [6.8, 4.867, 18.764], [8.684, 2.3, 21.967], [5.183, 7.55, 21.968], [6.932, 6.403, 22.392], [4.788, 4.58, 16.609], [0.675, 7.211, 16.317], [2.757, 2.213, 14.932], [-0.066, 1.152, 22.393], [1.685, 2.301, 21.965], [0.062, 4.691, 18.783], [10.392, 10.042, 18.734], [0.288, 0.374, 16.886], [6.932, 4.965, 20.867], [8.657, 4.425, 16.414], [-0.065, 4.965, 20.866], [4.394, 1.529, 12.797], [8.598, 10.677, 16.792], [6.917, 8.226, 17.096], [8.702, 5.132, 18.19], [1.686, 6.079, 20.576], [8.66, 5.171, 14.625], [3.43, 8.843, 22.337], [8.683, 3.554, 20.384], [0.987, 2.979, 15.298], [9.288, 6.985, 17.804], [4.632, 7.198, 17.186], [9.971, 2.463, 13.178], [0.829, 2.408, 12.511], [9.233, 9.737, 14.111], [2.812, 0.66, 15.161], [2.046, 8.74, 18.844], [4.854, 3.49, 14.389], [9.767, 6.65, 14.86], [0.078, 1.139, 15.013], [0.061, 7.66, 12.03], [5.151, 6.28, 11.002], [4.229, 7.495, 14.329], [4.145, 5.742, 17.408], [3.416, 0.55, 17.636], [6.679, 0.731, 11.961]]}, "run_times": ["melt and quench of 2 cells with the learned potential PET-MAD, 64 runs (160 atoms): 2,404 to 5,234 s each on 4 vCPUs (AMD EPYC, Intel Xeon).", "r²SCAN relaxation, 128 runs (160 atoms): 104 to 851 s each on 16 vCPUs (AMD EPYC, Intel Xeon).", "HSE06 single point, 4 runs (160 atoms): 372 to 573 s each on 16 vCPUs (AMD EPYC, Intel Xeon)."]}